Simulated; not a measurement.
{"formula": "SrNi4C2", "space_group": "Cmmm", "property": "orbital make-up of the electronic states", "method": {"name": "r²SCAN, with Löwdin's projections of the states", "program": "our DFT code", "known_error": "In our tests on 61 crystals, our DFT code and VASP agreed within 0.05 eV on a centre and 1 point on a share nine times in ten, but another choice of orbitals often changes a share by 10 to 60% of itself, and typically moves a centre by 0.1 eV, or by 0.3 for an early metal's d and 0.7 for a metal's p."}, "notes": ["Our DFT code projects the states on free atoms' orbitals, made orthogonal by Löwdin's method, and our own script averages over energy, so counts and shares are approximate.", "A shell's centre is the mean energy of the middle 80% of its filled states, over all its element's atoms, and its marks are the means around their 10% and 90% points. Its count includes its share of the bonds, so a formally empty shell has one too.", "Energies are from the Fermi level, and states are counted down to −12 eV, or −17 for C 2p. A shell may have gaps between its marks, so its centre is a mean and needn't be a level. Weight in a distant band can pull a mark far out, and the centre too.", "Densities of states are of both spins, and are converged to about 5%, except beside narrow peaks and in dips. Those at the Fermi level are averaged over about 0.1 eV, so beside a steep edge they take in its tail.", "The rest of the states lies in shells that aren't named, such as most elements' outer s, or in no orbital, as between the atoms. Most metals' empty p shells aren't projected on, so their neighbours' counts and shares take in part of that weight.", "The empty d shell of Sr is projected on for the shares, and not for the counts.", "The d shell of Sr is wide enough to take in part of the neighbours' states, so its weight at the Fermi level can be too high."], "values": {"filled_shells": {"Ni 3d": {"electrons_per_atom": 8.7, "centre_eV": -2.47, "lower_mark_eV": -4.9, "upper_mark_eV": -0.9}, "C 2p": {"electrons_per_atom": 3.6, "centre_eV": -4.74, "lower_mark_eV": -6.4, "upper_mark_eV": -1.4}}, "states_at_the_fermi_level_per_eV_per_atom": 0.34, "mean_states_per_eV_per_atom_in_ranges_from_the_fermi_level": {"−1.5 to 0 eV": 0.96, "−0.3 to 0 eV": 0.4, "0 to 0.3 eV": 0.35, "0 to 1.5 eV": 0.52}, "shares_at_the_fermi_level_percent": {"Ni 3d": 64, "C 2p": 23, "Sr 4d": 6, "the rest": 6}, "states_at_the_fermi_level_per_eV_per_atom_of_its_element": {"Sr 4d": 0.14, "Ni 3d": 0.38, "C 2p": 0.28}}, "structure": {"cell": {"a": 3.521, "b": 13.766, "c": 3.536}, "sites": [["Sr", "2a", 0, 0, 0], ["Ni", "4i", 0, 0.318, 0], ["Ni", "4j", 0, 0.1839, 0.5], ["C", "4j", 0, 0.3654, 0.5]], "relaxed_in": "r²SCAN", "starting_structure": "a calculated one from the Alexandria database"}, "ground_state": {"method": "r²SCAN", "program": "our DFT code", "energy_above_hull_meV_per_atom": 119, "magnetic_order": "none"}, "notes_on_the_results": {"notes": ["Within 1.5 eV of the Fermi level the density of states, per eV and atom and averaged over about 0.1 eV, is highest (1.56) at −1.15 eV. It stays above half of that from −2.78 to −0.58 eV, which reaches beyond those 1.5 eV. Within 1.5 eV of the Fermi level it is lowest (0.34) at the Fermi level."]}, "run_times": {"this_property": ["Our DFT code, r²SCAN single point with density of states, 2 runs (7 atoms, 10×10×10 k-mesh, 19×19×19 k-mesh for the density of states): 31 to 43 s each on 16 vCPUs.", "Of these, the runs added for the analysis of the shells (methods run: r²SCAN) used 11 vCPU-minutes.", "Of these, the runs added for the analysis of the Fermi level (methods run: r²SCAN) used 8.3 vCPU-minutes.", "A calculation may also rest on runs that weren't added for it."]}}